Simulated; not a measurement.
{"formula": "RbNi2F6", "space_group": "Fd-3m", "property": "magnetic ordering temperature, exchange couplings and magnons", "method": {"name": "r²SCAN linear response, with a classical Monte Carlo", "program": "The DFT code and UppASD 6.0.2"}, "notes": ["The spins are turned slightly, with all the electrons free to relax, and the energy is mapped on E = −Σ J e·e over pairs of unit vectors, so a positive J favours parallel spins.", "The response leaves out the U with which the crystal was relaxed.", "The Curie–Weiss temperature is much rougher than an ordering temperature, and can have the wrong sign where couplings compete.", "A coupling's neighbours are the number of such pairs that an atom of its first site has, on average.", "The remaining notes are on the crystal's structure and ground state.", "r²SCAN+U can choose the wrong magnetic order, or give one to a crystal that really has none."], "caution": "Some of these results are doubtful; see the notes after them.", "structure": {"origin_choice": 2, "cell": {"a": 10.067}, "sites": [["Rb", "8a", 0.125, 0.125, 0.125], ["Ni", "16d", 0.5, 0.5, 0.5], ["F", "48f", 0.4288, 0.125, 0.125]], "relaxed_in": "r²SCAN+U (U = 2.4 eV on Ni)", "starting_structure": "a calculated one from the Materials Project"}, "values": {"curie_temperature_K": 233, "mean_field_temperature_K": 313, "curie_weiss_temperature_K": 313, "model_keeps_the_order": true, "magnon_bandwidth_meV": 152, "spin_wave_stiffness_meV_Å2": 340, "exchange_stiffness_pJ_per_m": 3.2, "mean_spins_with_what_they_induce_μB": {"Ni": 1.5}, "chief_couplings": [{"pair": "Ni–Ni", "distance_Å": 3.56, "neighbours": 6, "J_meV": 11.1}, {"pair": "Ni–Ni", "distance_Å": 6.17, "neighbours": 12, "J_meV": -0.28}, {"pair": "Ni–Ni", "distance_Å": 7.12, "neighbours": 6, "J_meV": 3.1}, {"pair": "Ni–Ni", "distance_Å": 7.12, "neighbours": 6, "J_meV": -0.1}]}, "ground_state": {"method": "r²SCAN+U", "program": "dft", "energy_above_hull_meV_per_atom": 21, "magnetic_order": "ferromagnetic"}, "notes_on_the_results": {"notes": ["An oxide or a halide without a gap is often a false metal, whose couplings can be far from the real crystal's.", "In this calculation it is a metal.", "All of one atom's couplings add up to: Ni +80.9 meV. The model fades them out between 12 and 24 Å, and each sum is of the faded ones, though the chief couplings are given whole.", "In the model this order is stable against every small turn, so no spiral, canting or other order lies lower.", "The magnons are from linear spin-wave theory without anisotropy. The higher magnons would be broadened by the electrons' spin flips.", "The response is on a k-mesh of 343 points, with a smearing of 0.1 eV.", "A metal's distant couplings converge slowly. In our test on 142 metals of up to 16 atoms, by the force theorem, a k-mesh 1.5 times as fine, with the couplings faded out by 36 Å, changed the mean-field temperature by a median 1%. It changed those stiffnesses and magnon speeds that we would give as values by a median 3%, and one in ten by over 14%, and it reversed the order's stability against small turns in 9 of the metals.", "The remaining notes are on the crystal's structure and ground state.", "The crystal's relaxation began in space group Imma with 18 atoms in the primitive cell, and ended within 0.03 Å of the higher symmetry of space group Fd-3m.", "The gap depends on the magnetic order: on the k-points of the final runs in r²SCAN+U, an order with opposed spins at +19.8 meV per Ni has a gap of about 0.5 eV, where the given order has none.", "The crystal comes out as a metal with its U, which suits insulators: a U favours moments, and an order of charges or orbitals that would open a gap can be missed."]}, "run_times": {"this_property": ["r²SCAN single point (18 atoms, 72 k-points, spin-polarised, light settings): 81 s on 4 vCPUs (AMD EPYC).", "r²SCAN single point with exchange couplings (18 atoms, 7×7×7 k-mesh, spin-polarised): 15 min on 8 vCPUs (Intel Xeon).", "UppASD, classical Heisenberg Monte Carlo temperature scan with the model's ground state and spin waves (4 spins and 1,852 couplings per cell, supercells of some thousands of spins): 3.0 min on 2 vCPUs (AMD EPYC).", "Together these used 2.3 vCPU-hours."]}}